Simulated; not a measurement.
{"formula": "Zr3Au4Ga2", "space_group": "C2/m", "property": "relaxed structure and formation energy", "method": {"name": "r²SCAN", "program": "our DFT code", "known_error": "On alloys and other crystals with few anions or none in our tests, it missed measured formation enthalpies by 0.05 eV per atom and volumes by 1.5% on average. Its competing phases and elements may have used any of our builds. Put on one zero, their energies agreed within 0.13 meV per atom in nine of ten, but about one magnetic run in fifty ended in another state."}, "notes": ["A learned potential took the relaxation's first steps, and DFT finished it. No distortion of lower symmetry was looked for, except any that an order of spins or orbitals brings, so the crystal may be unstable against one.", "The values with spin–orbit coupling rest on a further run, with no atom moved and the spins started along c. All the others leave it out. In our tests on six compounds, our DFT code and VASP differed by 0.01 eV per atom on average in the coupling's effect on the formation energy.", "The hull is built from a list of measured and predicted phases of these elements, in the same method. Most of those were relaxed by a learned potential and then loosely by DFT, which in a few left the potential's cell as it was.", "In our tests the cohesive energies of 22 transition metals missed by 0.4 eV per atom on average, and a compound carries its elements' errors in proportion.", "The states at the Fermi level are averaged over about 0.1 eV.", "A label such as Zr1 counts that element's sites, in the structure's order.", "The formation energy is relative to ω-Zr (lower in r²SCAN than its usual form), fcc Au and α-Ga.", "Our list of phases has no other structure of this formula, so none was compared."], "caution": "Some of these results are doubtful; see the notes after them.", "values": {"formation_energy_eV_per_atom": -0.623, "energy_above_hull_meV_per_atom": 43, "cohesive_energy_eV_per_atom": 4.67, "band_gap_eV": 0.0, "states_at_fermi_level_per_eV_per_atom": 0.41, "unenhanced_sommerfeld_coefficient_mJ_per_K2_per_mol_of_atoms": 0.97, "density_g_per_cm3": 12.18, "volume_Å3_per_atom": 18.2, "magnetic_order": "ferrimagnetic", "kind_of_order_is_decided_in_this_method": false, "net_moment_μB_per_formula_unit": 0.02, "formation_energy_with_spin_orbit_eV_per_atom": -0.656, "band_gap_with_spin_orbit_eV": 0.0, "states_at_fermi_level_with_spin_orbit_per_eV_per_atom": 0.41, "dimensions_of_bonding": 3, "is_polar": false, "nearest_neighbours_Å": {"Au–Ga": 2.58, "Zr–Au": 2.98, "Zr–Ga": 2.99}, "neighbours": {"Zr1": "8 Au (4 at 2.98, 2 at 3.02 and 2 at 3.15 Å), 2 Zr at 3.02 Å and 4 Ga at 3.05 Å", "Zr2": "4 Ga (1 at 2.99, 1 at 3.05 and 2 at 3.07 Å), 2 Zr at 2.99 and 3.02 Å and 8 Au (3 at 3.01, 3 at 3.05 and 2 at 3.08 Å)", "Au1": "3 Ga (2 at 2.60 and 1 at 2.93 Å), 2 Au at 2.76 and 3.13 Å and 6 Zr at 3.01 to 3.08 Å", "Au2": "2 Ga at 2.58 and 2.97 Å, 3 Au (2 at 2.74 and 1 at 3.13 Å) and 6 Zr at 2.98 to 3.15 Å", "Ga": "5 Au (3 at 2.58 to 2.60 and 2 at 2.93 to 2.97 Å) and 6 Zr (1 at 2.99, 3 at 3.05 and 2 at 3.07 Å)"}, "shortest_distances_of_other_pairs_Å": {"Ga–Ga": 3.97}, "lowest_mixture_of_other_formulas": [{"formula": "ZrAuGa", "space_group": "P-6m2", "share_of_atoms": 0.667, "formation_energy_eV_per_atom": -0.68, "structure_is_from": "the Materials Project"}, {"formula": "ZrAu2", "space_group": "I4/mmm", "share_of_atoms": 0.333, "formation_energy_eV_per_atom": -0.637, "structure_is_from": "the Materials Project"}], "energy_above_that_mixture_meV_per_atom": 43}, "structure": {"cell": {"a": 9.982, "b": 4.576, "c": 8.462, "beta": 122.08}, "sites": [["Zr", "2a", 0, 0, 0], ["Zr", "4i", 0.3363, 0, 0.3303], ["Au", "4i", 0.0653, 0, 0.3916], ["Au", "4i", 0.287, 0, 0.9426], ["Ga", "4i", 0.3888, 0, 0.7194]], "relaxed_in": "r²SCAN", "before_relaxation": {"source": "a calculated one from the Alexandria database", "space_group": "C2/m", "cell": {"a": 10.047, "b": 4.634, "c": 8.544, "beta": 122.69}, "sites": [["Zr", "2a", 0, 0, 0], ["Zr", "4i", 0.3355, 0, 0.3297], ["Au", "4i", 0.065, 0, 0.3917], ["Au", "4i", 0.2868, 0, 0.9429], ["Ga", "4i", 0.3902, 0, 0.7199]]}}, "notes_on_the_results": {"notes": ["The magnetic order is undecided, since the lowest states are too close to rank with confidence. DFT often gives a metal weak moments that the real one lacks, so this one's may not be real."]}, "run_times": {"relaxation_and_ground_state": ["The learned potential PET-MAD, first guess at the structure, which DFT may not use (9 atoms): 11 s on 4 vCPUs (AMD EPYC).", "Our DFT code, r²SCAN single point, 2 runs (9 atoms): 12 s (200 k-points, light settings) and 28 s (60 k-points, spin-polarised) on 4 vCPUs (AMD EPYC).", "Our DFT code, r²SCAN single point, 11 runs (spin-polarised): from 12 s (9 atoms, 240 k-points, light settings) to 77 s (18 atoms, 120 k-points, light settings) on 16 vCPUs (AMD EPYC), summing to 6.6 min.", "Our DFT code, r²SCAN relaxation, 2 runs (9 atoms, spin-polarised): 34 s (240 k-points, 6 steps) and 56 s (576 k-points, 4 steps) on 16 vCPUs (AMD EPYC).", "Our DFT code, r²SCAN single point with band energies (9 atoms, 576 k-points, bands at 403 k-points, spin-polarised): 60 s on 16 vCPUs (AMD EPYC).", "Our DFT code, r²SCAN single point with density of states (9 atoms, 120 k-points, 960-point k-mesh for the density of states, spin-polarised): 18 s on 16 vCPUs (AMD EPYC).", "Our DFT code, r²SCAN+SOC single point with density of states (9 atoms, 120 k-points, 960-point k-mesh for the density of states): 68 s on 16 vCPUs (AMD EPYC).", "Together these used 2.9 vCPU-hours."]}}